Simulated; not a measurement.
{"formula": "FePd3", "space_group": "Pm-3m", "property": "phonon-limited electrical resistivity", "method": {"name": "An attempt at harmonic phonons and their coupling to each spin's electrons by linear response in PBEsol, without spin–orbit coupling, and then at the Boltzmann equation with the spins held as they came out, whose result our own script scales to the converged plasma energies", "program": "dft"}, "notes": ["Magnons and disorder of the spins are left out. They add to the resistivity and mix the two spins' currents, the more so the nearer the ordering temperature is, which isn't calculated here.", "These numbers are for spins that are held in order, which can itself make directions differ. If the real crystal orders only below 300 K, or not at all, then at 300 K its current isn't polarised, and any disordered moments may scatter more than the phonons do.", "It's in PBEsol since the DFT code's linear response in r²SCAN doesn't take magnets.", "The remaining notes are on the crystal's structure and ground state.", "r²SCAN puts the magnetic metals Cr, Fe and Co too low in energy beside many of their compounds, so one that has been made can seem unstable, most of all where that element is among its competing phases.", "r²SCAN can give a metal moments that are too large, or that the real one lacks, and can choose the wrong order."], "caution": "Some of these results are doubtful; see the notes after them.", "structure": {"cell": {"a": 3.861}, "sites": [["Fe", "1a", 0, 0, 0], ["Pd", "3c", 0, 0.5, 0.5]], "relaxed_in": "r²SCAN", "starting_structure": "a calculated one from the Materials Project"}, "values": {"resistivity_300K_microohm_cm": null}, "measured": ["The measured Curie temperature is 545 K (quoted by Bercoff et al., Materials Research Bulletin, 2023)."], "ground_state": {"method": "r²SCAN", "program": "dft", "energy_above_hull_meV_per_atom": 2, "magnetic_order": "ferromagnetic"}, "notes_on_the_results": {"notes": ["No value is given. Its Fermi surface has features that are too fine for the mesh. There were 4 runs, in which the phonons' mesh, the k-points and the Fermi surface's mesh stood for supercells of the following widths. At 13, 40 and 106 Å, the Fermi surface wasn't well resolved. At 13, 40 and 146 Å, the same happened. At 13, 40 and 199 Å, the same happened. At 13, 40 and 265 Å, the run lacked the memory.", "The run's numbers follow all the same. They may be far off.", "The DFT code relaxed the crystal again in PBEsol, starting from the ground state's magnetic order, where its volume is 2.6% smaller. The moments within its atoms' spheres are 6% below the ground state's, and its net moment is 4.28 μB per formula unit, against the ground state's 4.45. Linear response gave its harmonic phonons and their coupling to each spin's electrons, on a mesh that stands for a supercell 13 Å wide.", "With the spins held as they came out, the Boltzmann equation gives a perfect crystal 3.42 μΩ cm from phonons at 300 K. The mean free path, weighted by the current, is 55.9 nm.", "Carriers, in PBEsol: those of the majority spin have a plasma energy of 5.01 eV and 0.18 states per eV per atom, with λ = 0.073 and λ_tr = 0.069. Those of the minority have a plasma energy of 2.35 eV and 0.37 states per eV per atom, with λ = 0.19 and λ_tr = 0.24. λ_tr counts each collision by how much it turns the current.", "By Ziman's formula, each spin's conductivity goes as its plasma energy squared over λ_tr. If only phonons scatter, and no collision flips a spin, the current's spin polarisation is then +88%.", "By Drude's formula, the resistivity is scaled from the plasma energies on the Fermi surface's mesh to the converged ones. On half as many points along each axis of that mesh, it differs by 3%. For a spin that carries much of the current, the density of states on the mesh for the Fermi surface is 28% below the converged one, so λ is probably about as much too low. These numbers are from the run at 13, 40 and 199 Å."], "on_the_method": {"known_error": "It leaves out magnons and disorder of the spins, and in our tests it gave 0.24 to 0.79 times the measured resistivities of seven magnets that are ordered at 300 K, and Fe's current a polarisation of 21%, against 77% measured in a film (arXiv:2412.20531). Those runs had passed the checks that this one failed."}}, "run_times": {"this_property": ["PBEsol single point (4 atoms, 256 k-points, spin-polarised): 5 s on 4 vCPUs (AMD EPYC).", "PBEsol relaxation, 2 runs (4 atoms, spin-polarised): 8 s (686 k-points, 5 steps) and 17 s (3,456 k-points, 4 steps) on 4 vCPUs (AMD EPYC).", "PBEsol DFPT electron–phonon coupling with its ground state and Boltzmann resistivity (4 atoms, 864 k-points, 32-point q-mesh, 16,384-point fine k- and q-mesh, spin-polarised): 10 min on 16 vCPUs (AMD EPYC).", "PBEsol DFPT electron–phonon coupling with its ground state and Boltzmann resistivity, 2 runs (4 atoms, 864 k-points, 32-point q-mesh, spin-polarised): 13 min (42,592-point fine k- and q-mesh) and 77 min (108,000-point fine k- and q-mesh) on 60 vCPUs (Intel Xeon).", "PBEsol DFPT electron–phonon coupling with its ground state and Boltzmann resistivity, out of memory (4 atoms, 864 k-points, 32-point q-mesh, spin-polarised): 7.8 min on 60 vCPUs (Intel Xeon).", "Together these used 101 vCPU-hours."]}}